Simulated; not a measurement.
{"formula": "MoMn4Al", "space_group": "F-43m", "property": "relaxed structure and formation energy", "method": {"name": "r²SCAN", "program": "dft", "known_error": "On magnetic metals in our tests, it missed measured formation enthalpies by 0.08 eV per atom and volumes by 2% on average. Its competing phases and elements may have used any of our builds. Put on one zero, their energies agreed within 0.13 meV per atom in nine of ten, but about one magnetic run in fifty ended in another state."}, "notes": ["A learned potential took the relaxation's first steps, and DFT finished it. No distortion of lower symmetry was looked for, except any that an order of spins or orbitals brings, so the crystal may be unstable against one.", "The hull is built from a list of measured and predicted phases of these elements, in the same method. Most of those were relaxed by a learned potential and then loosely by DFT, which in a few left the potential's cell as it was.", "In our tests the cohesive energies of 22 transition metals missed by 0.4 eV per atom on average, and a compound carries its elements' errors in proportion.", "The states at the Fermi level are averaged over about 0.1 eV.", "The formation energy is relative to bcc Mo, antiferromagnetic δ-Mn (lower in r²SCAN than its usual form) and fcc Al.", "Our list of phases has no other structure of this formula, so none was compared.", "r²SCAN can give a metal moments that are too large, or that the real one lacks, and can choose the wrong order."], "caution": "Some of these results are doubtful; see the notes after them.", "structure": {"cell": {"a": 6.842}, "sites": [["Mo", "4a", 0, 0, 0], ["Mn", "16e", 0.6243, 0.6243, 0.6243], ["Al", "4c", 0.25, 0.25, 0.25]], "relaxed_in": "r²SCAN", "before_relaxation": {"source": "a calculated one from the Alexandria database", "space_group": "F-43m", "cell": {"a": 6.671}, "sites": [["Mo", "4a", 0, 0, 0], ["Mn", "16e", 0.6243, 0.6243, 0.6243], ["Al", "4c", 0.25, 0.25, 0.25]]}}, "values": {"formation_energy_eV_per_atom": 0.045, "energy_above_hull_meV_per_atom": 185, "cohesive_energy_eV_per_atom": 3.64, "band_gap_eV": 0.0, "states_at_fermi_level_per_eV_per_atom": 0.63, "unenhanced_sommerfeld_coefficient_mJ_per_K2_per_mol_of_atoms": 1.48, "density_g_per_cm3": 7.11, "volume_Å3_per_atom": 13.35, "magnetic_order": "antiferromagnetic", "kind_of_order_is_decided_in_this_method": true, "net_moment_μB_per_formula_unit": 0.0, "dimensions_of_bonding": 3, "is_polar": false, "nearest_neighbours_Å": {"Mn–Mn": 2.41, "Mn–Al": 2.84, "Mo–Mn": 2.84}, "neighbours": {"Mo": "12 Mn at 2.84 Å and 4 Al at 2.96 Å", "Mn": "6 Mn (3 at 2.41 and 3 at 2.43 Å), 3 Al at 2.84 Å and 3 Mo at 2.84 Å [icosahedron]", "Al": "12 Mn at 2.84 Å and 4 Mo at 2.96 Å"}, "lowest_mixture_of_other_formulas": [{"formula": "Mn3Al", "space_group": "I4/mmm", "share_of_atoms": 0.444, "formation_energy_eV_per_atom": -0.186, "structure_is_from": "our own calculations"}, {"formula": "Mn", "share_of_atoms": 0.333}, {"formula": "Mo3Al", "space_group": "Pm-3n", "share_of_atoms": 0.222, "formation_energy_eV_per_atom": -0.257, "structure_is_from": "the Materials Project"}], "energy_above_that_mixture_meV_per_atom": 185}, "notes_on_the_results": {"notes": ["In its magnetic order, a distortion strains the crystal by up to 1.6% and shifts atoms by up to 0.05 Å, which is averaged out in the structure that is given."]}, "run_times": {"relaxation_and_ground_state": ["The learned potential PET-OMat, first guess at the structure, which DFT may not use (6 atoms): 8 s on 4 vCPUs (Intel Xeon).", "r²SCAN single point, 3 runs (6 atoms, spin-polarised): from 10 s (5×5×5 k-mesh) to 48 s (8×8×8 k-mesh, light settings) on 4 vCPUs (AMD EPYC), summing to 76 s.", "r²SCAN relaxation (6 atoms, 8×8×8 k-mesh, spin-polarised, 5 steps): 14 s on 4 vCPUs (AMD EPYC).", "r²SCAN relaxation, 5 runs (spin-polarised): from 15 s (12 atoms, 256 k-points, 6 steps) to 31 s (12 atoms, 256 k-points, 9 steps) on 16 vCPUs (AMD EPYC), summing to 1.8 min.", "r²SCAN single point, 18 runs: from 5 s (6 atoms, 9×9×9 k-mesh, light settings) to 28 s (12 atoms, 256 k-points, spin-polarised, light settings) on 4 vCPUs (AMD EPYC), summing to 4.5 min.", "r²SCAN single point, 11 runs (12 atoms, spin-polarised): from 8 s (432 k-points, light settings) to 30 s (864 k-points) on 16 vCPUs, summing to 2.8 min.", "r²SCAN single point with band energies (12 atoms, 864 k-points, bands at 244 k-points, spin-polarised): 55 s on 16 vCPUs (AMD EPYC).", "Together these used 1.9 vCPU-hours."]}}